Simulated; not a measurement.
{"formula": "DyNiO3", "space_group": "Pnma", "property": "orbital make-up of the electronic states", "method": {"name": "r²SCAN+U (U = 2.4 eV on Ni), with Löwdin's projections of the states", "program": "our DFT code", "known_error": "In our tests on eleven compounds of Cr to Ni, VASP's U, which acts on other orbitals than our DFT code's, gave the d states 1 to 9 points more of the valence edge, in one made the lowest empty state another band's, and moved the d states' centre up by up to 0.4 eV and the anion's p down by up to 0.6 in the five where those were compared, while another choice of orbitals often changes a share by 10 to 60% of itself."}, "notes": ["Our DFT code projects the states on free atoms' orbitals, made orthogonal by Löwdin's method, and our own script averages over energy, so counts and shares are approximate.", "A shell's centre is the mean energy of the middle 80% of its filled states, over all its element's atoms, and its marks are the means around their 10% and 90% points. Its count includes its share of the bonds, so a formally empty shell has one too.", "What a shell has below the lowest energy that is counted, as in the 2s bands of N, O and F, is left out, so its count can be short.", "Energies are from the Fermi level, and states are counted down to −12 eV. A shell may have gaps between its marks, so its centre is a mean and needn't be a level. Weight in a distant band can pull a mark far out, and the centre too.", "The U lowers the filled states of the shell that it acts on and raises the empty ones, so these figures depend on its size.", "Densities of states are of both spins, and are converged to about 5%, except beside narrow peaks and in dips. Those at the Fermi level are averaged over about 0.1 eV, so beside a steep edge they take in its tail.", "The rest of the states lies in shells that aren't named, such as most elements' outer s, or in no orbital, as between the atoms. Most metals' empty p shells aren't projected on, so their neighbours' counts and shares take in part of that weight.", "The d shell of Dy is wide enough to take in part of the neighbours' states, so its weight in the filled states and at the Fermi level can be too high.", "The remaining notes are on the crystal's structure and ground state.", "Dy is calculated as trivalent, with its 4f electrons held in the core, so their moment and levels are left out. Its PAW file is pslibrary's, regenerated with an added f projector that was set by agreement with VASP.", "r²SCAN+U can choose the wrong magnetic order, or give one to a crystal that really has none."], "caution": "The crystal's structure or ground state is in some doubt; see the notes after the results.", "values": {"filled_shells": {"Dy 5d": {"electrons_per_atom": 1.2, "centre_eV": -3.61, "lower_mark_eV": -5.9, "upper_mark_eV": -1.6}, "Ni 3d": {"electrons_per_atom": 8.1, "centre_eV": -3.78, "lower_mark_eV": -5.9, "upper_mark_eV": -1.5}, "O 2p": {"electrons_per_atom": 5.0, "centre_eV": -3.06, "lower_mark_eV": -5.7, "upper_mark_eV": -1.1}}, "states_at_the_fermi_level_per_eV_per_atom": 0.12, "mean_states_per_eV_per_atom_in_ranges_from_the_fermi_level": {"−1.5 to 0 eV": 0.52, "−0.3 to 0 eV": 0.12, "0 to 0.3 eV": 0.15, "0 to 1.5 eV": 0.13}, "shares_at_the_fermi_level_percent": {"O 2p": 64, "Ni 3d": 29, "Dy 5d": 2, "the rest": 5}, "states_at_the_fermi_level_per_eV_per_atom_of_its_element": {"Dy 5d": 0.013, "Ni 3d": 0.18, "O 2p": 0.13}}, "structure": {"cell": {"a": 5.531, "b": 7.393, "c": 5.166}, "sites": [["Dy", "4c", 0.0754, 0.25, 0.4799], ["Ni", "4a", 0, 0, 0], ["O", "4c", 0.4726, 0.25, 0.6], ["O", "8d", 0.1951, 0.5502, 0.6964]], "relaxed_in": "r²SCAN+U (U = 2.4 eV on Ni)", "starting_structure": "a calculated one from the Materials Project"}, "ground_state": {"method": "r²SCAN+U", "program": "our DFT code", "energy_above_hull_meV_per_atom": 0, "magnetic_order_without_4f_moments": "ferromagnetic"}, "notes_on_the_results": {"notes": ["Within 1.5 eV of the Fermi level the density of states, per eV and atom and averaged over about 0.1 eV, is highest (1.18) at the lower end of that range. Within 1.5 eV of the Fermi level it is lowest (0.085) at the upper end of that range.", "The remaining notes are on the crystal's structure and ground state.", "Learned potentials relaxed some other structures of this formula and put them higher, and DFT didn't calculate them, so one may still be lower.", "The electrons with a U may settle in several states, and this is the lowest that a search found in this cell.", "The crystal comes out as a metal with its U, which suits insulators: a U favours moments, and an order of charges or orbitals that would open a gap can be missed."]}, "run_times": {"this_property": ["Our DFT code, r²SCAN+U single point with density of states (20 atoms, 245 k-points, 1,404-point k-mesh for the density of states, spin-polarised): 1.8 min on 16 vCPUs (AMD EPYC)."]}}